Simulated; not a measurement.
{"formula": "C22H12F8N6NiO2", "space_group": "P-1", "property": "spin–orbit splittings at the band edges", "method": {"name": "r²SCAN with spin–orbit coupling", "program": "dft", "known_error": "In our tests on 11 semiconductors with no atom heavier than tellurium, r²SCAN's split-off energies were typically 5% under the measured ones (in Carrier and Wei, arXiv:cond-mat/0403409), while its gaps are usually too narrow, and its spin splittings have had only one test against measurement (Sakano et al., arXiv:1205.3005)."}, "notes": ["The bands, and so the gap, were made self-consistent with spin–orbit coupling, with no atom moved.", "The crystal has an inversion, which with time reversal keeps every level twofold, so no band's spins are split.", "Coordinates of k are in the reciprocal axes of the conventional cell."], "caution": "The crystal's structure or ground state is in some doubt; see the notes after the results.", "structure": {"cell": {"a": 5.52, "b": 8.794, "c": 11.018, "alpha": 101.29, "beta": 103.35, "gamma": 101.65}, "sites": [["Ni", "1a", 0, 0, 0], ["C", "2i", 0.0085, 0.9641, 0.2552], ["C", "2i", 0.0882, 0.8793, 0.3571], ["C", "2i", 0.1428, 0.2485, 0.6399], ["C", "2i", 0.2331, 0.8651, 0.8055], ["C", "2i", 0.2634, 0.4341, 0.2064], ["C", "2i", 0.3464, 0.3829, 0.099], ["C", "2i", 0.3459, 0.3867, 0.3186], ["C", "2i", 0.3663, 0.7871, 0.9864], ["C", "2i", 0.3974, 0.7581, 0.7784], ["C", "2i", 0.4846, 0.7116, 0.6728], ["C", "2i", 0.4824, 0.7111, 0.8908], ["O", "2i", 0.4034, 0.7707, 0.0963], ["N", "2i", 0.0719, 0.9339, 0.1488], ["N", "2i", 0.1362, 0.9324, 0.7176], ["N", "2i", 0.2129, 0.8785, 0.9294], ["H", "2i", 0.0815, 0.3099, 0.5662], ["H", "2i", 0.1653, 0.967, 0.4508], ["H", "2i", 0.1896, 0.8575, 0.1484], ["H", "2i", 0.2405, 0.8242, 0.3382], ["H", "2i", 0.2251, 0.3358, 0.7333], ["H", "2i", 0.2936, 0.1939, 0.6178], ["F", "2i", 0.0951, 0.5227, 0.2011], ["F", "2i", 0.2489, 0.4207, 0.9906], ["F", "2i", 0.2532, 0.4327, 0.4168], ["F", "2i", 0.4223, 0.7588, 0.5651]], "relaxed_in": "r²SCAN+rVV10", "starting_structure": "a measured one from the Crystallography Open Database"}, "values": {"r²SCAN_gap_without_the_coupling_eV": 1.61, "r²SCAN_gap_with_the_coupling_eV": 1.59, "valence_top_at": "near k = (−0.5, 0.33, 0.33)", "conduction_bottom_at": "zone-boundary point k = (0, 0.5, −0.5)", "valence_spin_splitting_meV": 0, "valence_spin_splitting_coefficient_α_eV_Å": 0, "conduction_spin_splitting_meV": 0, "conduction_spin_splitting_coefficient_α_eV_Å": 0}, "ground_state": {"method": "r²SCAN+rVV10", "program": "dft", "energy_above_hull_meV_per_atom": 315, "magnetic_order": "none"}, "notes_on_the_results": {"notes": ["Without the coupling, neither edge is a threefold level that lies clear of the other bands, so no split-off energy is given.", "The remaining notes are on the crystal's structure and ground state.", "Its volume ends 5% smaller than in the measured structure from which it began. The calculation leaves out thermal and zero-point expansion.", "In our tests on crystals of molecules, so narrow a gap in r²SCAN+rVV10 was typically 40 to 50% narrower than HSE06's."]}, "run_times": {"this_property": ["r²SCAN single point, 2 runs (51 atoms): 12 s (24 k-points) and 32 s (84 k-points) on 16 vCPUs (Intel Xeon).", "r²SCAN single point with band energies, 2 runs (51 atoms, 24 k-points): 24 s (bands at 68 k-points) and 46 s (bands at 108 k-points) on 16 vCPUs (Intel Xeon).", "r²SCAN+SOC single point with band energies (51 atoms, 24 k-points, with a search for the band edges over many further k-points): 62 s on 16 vCPUs (Intel Xeon).", "Together these used 47 vCPU-minutes."]}}